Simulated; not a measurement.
{"formula": "LaCu0.875Ga0.125O3", "space_group": "R-3c", "property": "random alloy", "of": {"alloy": "LaCu1-xGaxO3", "x": 0.125}, "method": {"name": "r²SCAN on a special quasirandom cell of 80 atoms, at 0 K and without the entropy of mixing; the gap is HSE06's without spin–orbit coupling, from that cell's highest filled level to its lowest empty one", "program": "The DFT code, and icet 4.0 for the arrangement", "known_error": "In our tests on nine magnetic oxides of copper, HSE06's gap was always wider than the measured one, by 1.4 eV on average."}, "notes": ["The gap is that of one small arrangement, whose outermost levels may lie on a few atoms, so it can differ in a larger cell.", "In our tests two codes' mixing energies differed by up to 1.3 meV per atom, which here would be 0.06 eV in the interaction parameter.", "Without a U, r²SCAN's gap in a compound with moments on an open d shell can be several times too narrow, or missing.", "HSE06 can hold up the moments of an open d shell, and open a false gap in a compound that is really a metal, or make a real gap far too wide.", "r²SCAN can choose the wrong magnetic order for an end member, or give one to a crystal that really has none.", "The cell holds only 2 Ga atoms, so it is a rough stand-in for a random alloy.", "The distances are means over each shared site's 6 nearest atoms.", "The formation energy is relative to double hcp La, fcc Cu, α-Ga and O₂ molecules."], "structure": {"cell": {"a": 5.502, "c": 13.203}, "sites": [["La", "6a", 0, 0, 0.25], [{"Cu": 0.875, "Ga": 0.125}, "6b", 0, 0, 0], ["O", "18e", 0.4457, 0, 0.25]], "relaxed_in": "r²SCAN", "starting_structure": "one between the relaxed LaCuO3 and LaGaO3, both begun in the structure of LaCuO3, which is a measured one from the Crystallography Open Database"}, "values": {"band_gap_eV": 1.68, "mixing_energy_meV_per_atom": 6.8, "interaction_parameter_eV_per_shared_site": 0.31, "formation_energy_eV_per_atom": -2.347, "net_spin_moment_μB_per_atom": 0.0, "mean_sizes_of_spin_moments_in_atomic_spheres_μB": {"Cu": 0.74}, "density_g_per_cm3": 7.23, "volume_Å3_per_atom": 11.54, "volume_above_vegards_law_percent": 0.1, "mean_nearest_neighbour_distances_Å": {"Cu–O": 1.95, "Ga–O": 1.96}}, "ground_state": {"method": "r²SCAN", "program": "dft", "energy_above_hull_meV_per_atom": 7}, "notes_on_the_results": {"notes": ["The cell's spins were started in the antiferromagnetic order that was found for LaCuO3. No other start was tried, so a lower state may exist, and a real alloy's spins may be disordered. The mixing energy is taken from each end member's own lowest state, which for LaGaO3 has no moments.", "The structure is the supercell's average, in LaCuO3's symmetry, and the atoms lie up to 0.07 Å from its sites. A learned potential took the relaxation's first steps, and DFT finished it."]}, "run_times": {"this_property": ["r²SCAN single point, 9 runs: from 8 s (10 atoms, 108 k-points, spin-polarised) to 42 s (20 atoms, 108 k-points, spin-polarised, light settings) on 4 vCPUs (AMD EPYC), summing to 2.2 min.", "r²SCAN single point, 3 runs (20 atoms, 108 k-points, spin-polarised, light settings): 10 to 15 s each on 16 vCPUs (AMD EPYC), summing to 36 s.", "r²SCAN relaxation, 4 runs (10 atoms): from 6 s (196 k-points, spin-polarised, 5 steps) to 10 s (7×7×7 k-mesh, spin-polarised, 5 steps) on 16 vCPUs (AMD EPYC), summing to 30 s.", "r²SCAN single point with band energies, 2 runs (10 atoms, 7×7×7 k-mesh, spin-polarised): 7 s (bands at 25 k-points) and 9 s (bands at 177 k-points) on 16 vCPUs (AMD EPYC).", "The learned potential PET-MAD, first guess at the structure, which DFT may not use (10 atoms): 12 s on 4 vCPUs (AMD EPYC).", "r²SCAN single point, 2 runs (10 atoms): 9 s (80 k-points, spin-polarised) and 9 s (7×7×7 k-mesh) on 4 vCPUs (AMD EPYC).", "r²SCAN single point (80 atoms, 48 k-points, spin-polarised): 3.9 min on 16 vCPUs (AMD EPYC).", "r²SCAN relaxation (10 atoms, 80 k-points, 5 steps): 10 s on 4 vCPUs (AMD EPYC).", "r²SCAN relaxation (80 atoms, 3×3×3 k-mesh, spin-polarised, 5 steps): 4.3 min on 16 vCPUs (AMD EPYC).", "r²SCAN single point with band energies, 2 runs (10 atoms, 80 k-points): 7 s (bands at 15 k-points) and 9 s (bands at 61 k-points) on 4 vCPUs (AMD EPYC).", "r²SCAN single point with band energies, 2 runs (80 atoms, 48 k-points, spin-polarised): 4.6 min (bands at 7 k-points) and 11 min (bands at 119 k-points) on 16 vCPUs (AMD EPYC).", "The learned potential PET-OMat, relaxations of the shaken end members, with the choice of their supercell (80 atoms): 47 s on 4 vCPUs (AMD EPYC).", "icet and the learned potential PET-OMat, search for a special quasirandom structure, and its relaxation to start DFT from (80 atoms): 33 s on 4 vCPUs (AMD EPYC).", "HSE06 single point (80 atoms, 8 k-points, spin-polarised): 2.8 min on 32 vCPUs (AMD EPYC).", "Together these used 8.6 vCPU-hours.", "Its runs, timed or not, include those on its pure end members."]}}